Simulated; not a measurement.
{"formula": "Mg3CdTe4", "space_group": "P-43m", "property": "point defect", "of": {"defect": "Cd on Mg's site"}, "method": {"name": "HSE06 supercell at one k-point, with the atoms relaxed from where r²SCAN+rVV10 left them after a search in PBEsol, and corrected for its size, with r²SCAN+rVV10's changes of energy in a larger supercell of 96 atoms", "program": "VASP 6.6.1, with our DFT code for the band gap and the permittivities, and pydefect 0.10.1 for the correction", "known_error": "This sort of defect wasn't checked systematically, but donors' levels deeper than 0.1 eV were 0.3 eV from measured ones on average, and anion vacancies' 0.5 eV; those tests had no larger supercell and no relaxation in the hybrid."}, "notes": ["Charges from +2 to −2 were calculated, in a supercell of 48 atoms whose images lie 11.2 Å apart. There, at one mean-value k-point, away from Γ, VASP relaxed 15 defect structures with PBEsol, and then, with r²SCAN+rVV10, the best at each charge that the defect held. A relaxation stops, often at its first step in the second functional, once it is predicted to gain under 4 meV more in the first or 8 meV in the second, and that gain is counted. One that runs out of steps may have up to 50 meV left. The size correction (after Kumagai and Oba) uses a static permittivity of 7.9.", "An electron that might trap itself beside it wasn't sought. Only the nearest neighbours are listed, so longer bonds may be left out.", "The remaining notes are on the crystal's structure and ground state.", "The gap in r²SCAN+rVV10 is typically 20 to 30% too narrow, by our tests.", "With spin–orbit coupling a gap in r²SCAN+rVV10 is usually too narrow, so it needn't be nearer the real one than the gap without."], "caution": "Some of these results are doubtful; see the notes after them.", "values": {"host_band_gap_eV": 2.75, "stable_charges": [0], "transition_levels": []}, "structure": {"cell": {"a": 6.458}, "sites": [["Mg", "3c", 0, 0.5, 0.5], ["Cd", "1a", 0, 0, 0], ["Te", "4e", 0.253, 0.253, 0.253]], "relaxed_in": "r²SCAN+rVV10", "starting_structure": "an ordered model of a disordered alloy, made by putting other elements into a structure from the Materials Project or the Crystallography Open Database and relaxing it with the learned potential PET-OMat"}, "ground_state": {"method": "r²SCAN+rVV10", "program": "our DFT code", "energy_above_hull_meV_per_atom": 2, "magnetic_order": "none"}, "notes_on_the_results": {"notes": ["VASP then relaxed the perfect cell and two of the defect's structures in HSE06, on the same lattice but without dispersion forces. The perfect cell's atoms hardly moved. The valence-band top is the perfect cell's highest level, moved by r²SCAN's step from its k-point to the true top, and the gap of 2.8 eV is HSE06's by our DFT code. These values leave out spin–orbit coupling, which narrows the ground state's gap by 0.26 eV.", "With r²SCAN+rVV10, VASP also relaxed the states that are stable or nearly so in a larger supercell, of 96 atoms whose images lie 15.8 Å apart, and corrected them likewise. That changed their energies by 0.00 eV at 0. HSE06 wasn't run in that cell, and its energies at those charges are given the same changes.", "The defect is neutral at every Fermi level, with no level found in the gap. No positive state was found to be stable in the gap (though the crossing (+2/0) lies only 0.15 eV inside the valence band). No negative state was found to be stable in the gap.", "Counting from the valence-band top, the study from r²SCAN+rVV10's energies, in the same gap, has no level in the gap.", "At a charge of 0, it has 4 Te at 2.84 Å, where Mg had 4 Te at 2.79 Å.", "At a charge of +2 it can rearrange, but the best such structure that was found misses being stable by 0.30 eV where it comes nearest: it has 4 Te at 2.70 to 2.98 Å, where Mg had 4 Te at 2.79 Å, and lies 0.7 Å off the site, and 2 Te atoms have moved 0.9 Å off their sites.", "The defect's own relaxation in HSE06 gained 0.03 eV at +2 and 0.01 eV at 0.", "HSE06 often makes so wide a gap too narrow, by a few tenths of an eV or, in the widest, by over 2 eV, so levels may lie further from one edge or both than is given, and one just inside the true gap may be missed."]}, "run_times": {"this_property": ["Our DFT code, r²SCAN single point, 2 runs (8 atoms): 12 s (32 k-points) and 12 s (128 k-points) on 4 vCPUs (Intel Xeon).", "Our DFT code, r²SCAN single point with band energies, 3 runs (8 atoms): from 7 s (5×5×5 k-mesh, bands at 4 k-points) to 13 s (32 k-points, bands at 19 k-points) on 4 vCPUs (Intel Xeon), summing to 28 s.", "Our DFT code, HSE06 single point (8 atoms, 32 k-points): 16 s on 16 vCPUs (AMD EPYC).", "Our DFT code, r²SCAN DFPT Γ-point phonons, permittivity and Born charges with their ground state (8 atoms, 54 k-points, further k-points of its own for the field's response): 99 s on 4 vCPUs (Intel Xeon 6975P-C).", "pydefect, finite-size charge corrections, 16 runs: 2 to 3 s each on 4 vCPUs, summing to 40 s.", "Its runs, timed or not, include those on the perfect crystal, and the semilocal search for the defect's structures."]}}